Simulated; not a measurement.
{"reaction": "AlF3 + H2S → AlF2(SH) + HF", "what": "Exchange of F in aluminium trifluoride with H2S, in the gas", "ligands": {"SH": "sulfanyl"}, "about": "Each species is calculated as one uncharged molecule in vacuum, in its lowest form found, whatever its form in a real solid, liquid or vapour. Molecules are chosen to fill series, and some have never been made.", "series": ["Exchange of F in MF3 with H2S, in the gas", "Exchange of X in AlX3 with H2S, in the gas", "Exchange of F in AlF3 with a co-reactant, in the gas"], "method": {"program": "The DFT code, in Gaussian basis sets, with all electrons and scalar relativity (X2C).", "structures": "Shapes, conformers and spins were searched with the learned potential OrbMol-v2. The lowest few of each spin were then relaxed in PBE0-D3(BJ), which also gave the harmonic vibrations. That used x2c-TZVPPall on C and H, and the energies' basis on other atoms.", "energies": "Single points on those structures, each with a search for lower electronic states, in x2c-TZVPPall (quadruple zeta from K on) with added diffuse functions, and with no counterpoise correction. Open shells are unrestricted, and so is a singlet where that lowers it. Each species has the spin that is lowest in ωB97M-V, which is the main method. ωB97M(2) is a double hybrid.", "CCSD(T)": "On restricted Hartree–Fock orbitals, in x2c-TZVPPall, plus MP2's change on going to x2c-QZVPPall with added diffuse functions. Hf to Hg instead have cc-pwCVTZ-PP and cc-pwCVQZ-PP, with core potentials. The valence is correlated, with any shells just under it, and the rest is frozen. It isn't extrapolated to a complete basis.", "thermal_terms": "An ideal gas at 1 bar, of rigid rotors with PBE0-D3(BJ)'s unscaled harmonic vibrations. The entropy of modes under about 100 cm⁻¹ is damped by Grimme's formula. Only one conformer counts, so entropies and free energies of floppy molecules are rough. All the methods share these terms, and the spin–orbit shift.", "charges_and_bond_orders": "Intrinsic charges and spin populations come from the DFT code's own form of intrinsic atomic orbitals, and bond orders are Wiberg–Mayer indices in similar orbitals.", "spin_orbit_coupling": "Only degenerate radicals' first-order lowering is counted, from their PBE0 orbitals, or for a free atom from the DFT code's built-in PBE atom."}, "check_against_measurements": "This reaction counts as unchecked, as the check had too few cases like it. On 30 measured exchange enthalpies (nearly all the mean, per ligand, of replacing all of a centre's halides, methyls or hydrides with HF or water), ωB97M-V is off by a mean of 5 kJ/mol (11%), and passes the marks that were set beforehand.", "check_of_the_search": "Of 139 random reactions that were searched again, with 2.5 times the effort and other random starts, 0 of 263 species and 2 of 32 saddles came out over 4 kJ/mol lower. The largest fall in a barrier was 41 kJ/mol (13%). The reaction enthalpies moved by a mean of 0.1 kJ/mol (0.04%). That leaves out 1 whose repeat hadn't ended.", "products_less_reactants": {"enthalpy_at_298_K_kJ_per_mol": {"ωB97M-V": 63.5, "PBE0-D3(BJ)": 54.4, "r²SCAN-D4": 63.8, "ωB97M(2)": 63.2, "CCSD(T)": 67.6}, "agreement": "The 5 values agree on its sign. They span 13 kJ/mol, or 21% of ωB97M-V's.", "its_parts_kJ_per_mol": {"ωB97M-V electronic energy": 58.8, "spin–orbit shift": 0.0, "PBE0-D3(BJ) zero-point energy": 3.4, "heating to 298 K": 1.3}, "PBE0-D3(BJ)_entropy_at_298_K_J_per_mol_K": 6, "ωB97M-V_Gibbs_energy_at_1_bar_kJ_per_mol": {"298 K": 62, "500 K": 60, "700 K": 58}, "D3(BJ)_dispersion's_part_of_PBE0's_value_kJ_per_mol": -2.6}, "barrier": {"path": "One step, in the reactant's spin, in which one molecule of the co-reactant binds to the centre, and passes a hydrogen to the leaving ligand's donor atom. No other mechanism was searched, and one may be faster. Any complex of the two reactants isn't calculated here. Where a Lewis acid meets a base such as NH3 or H2O, the barrier from their complex can be higher by 100 kJ/mol or more.", "search": "It's the lowest found in 16 tries with the learned potential OrbMol-v2, refined in PBE0-D3(BJ). It was followed downhill to both sides in PBE0-D3(BJ) too.", "check_against_measurements": "This kind of step is unchecked, as the check had no such case. A check on 9 measured activation energies (of β-hydride elimination from alkyls of B, Al and Ga, and of the decay of SiH4, Si2H6 and GeH4) missed its marks, as only 5 gave a saddle in PBE0. With ωB97M-V added for such saddles, 9 of the same cases give one, and ωB97M-V is off by a mean of 10 kJ/mol (6.3%), and most on Si2H6, whose saddle lies under its products. Its changes between like molecules are 83% off, and too few are clear for a verdict.", "notes": ["In enthalpy the saddle lies below the separate products, so parting those takes more than this barrier."], "from_the_separate_reactants_to_the_saddle_without_tunnelling": {"enthalpy_at_298_K_kJ_per_mol": {"ωB97M-V": 0.4, "PBE0-D3(BJ)": -13.9, "r²SCAN-D4": -15.4, "ωB97M(2)": 5.1, "CCSD(T)": 9.3}, "agreement": "The 5 values disagree on its sign. They span 25 kJ/mol.", "its_parts_kJ_per_mol": {"ωB97M-V electronic energy": 1.2, "spin–orbit shift": 0.0, "PBE0-D3(BJ) zero-point energy": 3.9, "heating to 298 K": -4.6}, "PBE0-D3(BJ)_entropy_at_298_K_J_per_mol_K": -139, "ωB97M-V_Gibbs_energy_at_1_bar_kJ_per_mol": {"298 K": 42, "500 K": 70, "700 K": 98}, "D3(BJ)_dispersion's_part_of_PBE0's_value_kJ_per_mol": -6.7}, "saddle_in_PBE0-D3(BJ)": {"imaginary_wavenumber_cm⁻¹": 334, "breaking": [{"bond": "S–H", "length_Å": 1.789, "order": 0.38}, {"bond": "Al–F", "length_Å": 1.864, "order": 0.33}], "forming": [{"bond": "F–H", "length_Å": 1.082, "order": 0.43}, {"bond": "Al–S", "length_Å": 2.284, "order": 0.7}], "moving_hydrogen's_intrinsic_charge_e": 0.38, "centre's_intrinsic_charge_e": 1.52, "atoms_Å": "Al 0.000 0.000 0.000; F 0.252 1.522 -1.047; F 0.922 0.160 1.343; F -1.609 -0.299 0.091; S 1.063 -0.944 -1.788; H 0.705 0.807 -1.721; H -0.101 -1.230 -2.399"}}, "rates": {"method": "Transition-state theory for this one path, with no tunnelling or recrossing, for a free precursor molecule in 100 Pa of the co-reactant. It's capped where the step or its reverse would outrun the collisions of hard spheres 5 Å across. Where the two bind by over about 90 kJ/mol, most of the precursor can be held as their complex, and reacts more slowly than this. It's the forward rate alone, in the high-pressure limit, so a small molecule at a reactor's pressure can be far slower, and a surface far faster. The rates aren't checked against measurements, and an error of 10 kJ/mol changes one 8-fold at 300 °C. The methods share their entropies, whose error can be tenfold too, and isn't in the spread.", "200 °C": {"log10_of_the_rate_per_s": {"ωB97M-V": 0.3, "PBE0-D3(BJ)": 1.3, "r²SCAN-D4": 0.3, "ωB97M(2)": 0.3, "CCSD(T)": -0.2}, "spread_across_methods_in_powers_of_ten": 1.5, "in_ωB97M-V": {"set_by": "the products' parting", "ΔH_kJ_per_mol": 65, "log10_of_the_prefactor_of_exp(−ΔH/RT)_per_s": 7.5}}, "300 °C": {"log10_of_the_rate_per_s": {"ωB97M-V": 1.5, "PBE0-D3(BJ)": 2.3, "r²SCAN-D4": 1.5, "ωB97M(2)": 1.5, "CCSD(T)": 1.1}, "spread_across_methods_in_powers_of_ten": 1.2, "in_ωB97M-V": {"set_by": "the products' parting", "ΔH_kJ_per_mol": 66, "log10_of_the_prefactor_of_exp(−ΔH/RT)_per_s": 7.5}}, "400 °C": {"log10_of_the_rate_per_s": {"ωB97M-V": 2.4, "PBE0-D3(BJ)": 3.1, "r²SCAN-D4": 2.3, "ωB97M(2)": 2.4, "CCSD(T)": 2.0}, "spread_across_methods_in_powers_of_ten": 1.0, "in_ωB97M-V": {"set_by": "the products' parting", "ΔH_kJ_per_mol": 67, "log10_of_the_prefactor_of_exp(−ΔH/RT)_per_s": 7.5}}}, "species": [{"species": "AlF3", "name": "aluminium trifluoride", "formula": "AlF3", "spin": "singlet", "starts_relaxed": {"by the learned potential": 16, "by DFT, until clearly higher": 3}, "in_PBE0-D3(BJ)": {"bonds_to_the_centre": [{"ligand": "F", "count": 3, "distances_Å": {"Al–F": 1.629}, "bond_order": 0.67, "relaxed_force_constant_N_per_m": 509, "ligand's_intrinsic_charge_e": -0.6}], "angles_degrees": {"F–Al–F": [120]}, "centre's_charge_e": {"intrinsic": 1.81, "Bader": 2.57}, "dipole_moment_D": 0.0, "highest_filled_level_eV": -11.77, "orbital_gap_eV": 10.07, "zero_point_energy_kJ_per_mol": 20.3, "entropy_at_298_K_J_per_mol_K": 278, "strongest_harmonic_infrared_bands_[cm⁻¹,km/mol]": [[246, 67], [298, 140], [957, 382]], "atoms_Å": "Al 0.000 0.000 0.000; F 0.322 0.973 -1.266; F 1.155 -0.307 1.106; F -1.477 -0.667 0.160"}}, {"species": "H2S", "name": "hydrogen sulfide", "formula": "H2S", "smiles": "S", "spin": "singlet"}, {"species": "AlF2(SH)", "name": "difluoro(sulfanyl)aluminium", "formula": "HAlF2S", "spin": "singlet", "starts_relaxed": {"by the learned potential": 24, "by DFT, until clearly higher": 3}, "in_PBE0-D3(BJ)": {"bonds_to_the_centre": [{"ligand": "F", "count": 2, "distances_Å": {"Al–F": 1.636}, "bond_order": 0.66, "relaxed_force_constant_N_per_m": 487, "ligand's_intrinsic_charge_e": -0.6}, {"ligand": "SH", "count": 1, "distances_Å": {"Al–S": 2.152}, "bond_order": 1.08, "relaxed_force_constant_N_per_m": 248, "ligand's_intrinsic_charge_e": -0.25}], "angles_degrees": {"F–Al–F": [119], "F–Al–S": [119, 121]}, "centre's_charge_e": {"intrinsic": 1.46, "Bader": 2.47}, "dipole_moment_D": 1.35, "highest_filled_level_eV": -8.38, "orbital_gap_eV": 7.02, "zero_point_energy_kJ_per_mol": 38.8, "entropy_at_298_K_J_per_mol_K": 315, "strongest_harmonic_infrared_bands_[cm⁻¹,km/mol]": [[227, 35], [255, 81], [481, 27], [811, 180], [936, 146]], "atoms_Å": "Al 0.000 0.000 0.000; F 0.474 -1.360 -0.775; F 1.037 1.262 0.114; S -1.974 0.101 0.851; H -1.758 1.351 1.297"}}, {"species": "HF", "name": "hydrogen fluoride", "formula": "HF", "smiles": "F", "spin": "singlet"}], "run_times": ["search over shapes, conformers and spins, with the learned potential OrbMol-v2, 4 runs (2 to 5 atoms): 10 to 25 s each on 4 vCPUs (AMD EPYC).", "PBE0-D3(BJ) relaxations and vibrations, in the DFT code, 4 runs (2 to 5 atoms): 4 to 117 s each on 4 vCPUs (AMD EPYC).", "single points in four functionals, with PBE0's charges and bond orders, in the DFT code, 5 runs (2 to 7 atoms): 9 to 56 s each on 4 vCPUs (AMD EPYC).", "CCSD(T) in a triple-zeta basis, and MP2 in a quadruple-zeta one, in the DFT code, 3 runs (2 to 4 atoms): 3 to 7 s each on 4 vCPUs (AMD EPYC).", "CCSD(T) in a triple-zeta basis, and MP2 in a quadruple-zeta one, in the DFT code, 2 runs (5 to 7 atoms): 13 to 25 s each on 8 vCPUs (AMD EPYC).", "search for the saddle point, with the learned potential OrbMol-v2 (7 atoms): 66 s on 4 vCPUs (Intel Xeon).", "PBE0-D3(BJ) saddle search and vibrations, in the DFT code (7 atoms): 126 s on 4 vCPUs (AMD EPYC)."]}